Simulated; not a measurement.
{"step": "HCOOH* → HCOO* + H*", "covered_by": "dmpd*, 2 in the cell, or 1.3 a nm²", "abbreviations": {"dmpd": "2,4-dimethylpentadienyl, C7H11"}, "face": "Ru(0001)", "about": "Part of a network of reactions for the thermal atomic layer deposition of Ru on itself. The slab was cut from the crystal at rev-vdW-DF2's lattice (a = 2.711, c = 4.276 Å), and is 6.4 Å thick, with its lowest 50% of atoms held. In rev-vdW-DF2's tests of this slab with Cl, CO and an adatom, a finer k-mesh than the energies' moved an energy of adsorption by up to 0.01 eV (0.5%), a wider cell (where the site was the same) by 0.01 eV (0.6%), and more held layers by 0.07 eV (3.3%), where the percentages are of those energies' mean size.", "method": "Plane-wave PAW DFT in our DFT code. rev-vdW-DF2 made the structures and vibrations, from starts that learned potentials proposed, and r²SCAN+rVV10, optB88-vdW and RPBE are single points on those structures. optB88-vdW is close kin to rev-vdW-DF2, so their agreement shows little. RPBE has no dispersion, so it binds large fragments too weakly, to the slab and to each other. A star marks what is adsorbed. Energies are electronic, with no zero-point energy unless they say so. PET-MAD ran with D3 dispersion. The slab is Ru100, with its lowest 50 atoms held, in a cell of 1.59 nm² by 25 Å, with a dipole correction. Its k-mesh is 2×2 shifted for structures and 3×3 shifted for energies, which are extrapolated from a Gaussian smearing of 0.2 eV. Each energy had a search for lower electronic states. rev-vdW-DF2's also tested for a magnet, and the other methods have spin only where it found one. In a bond or a structure the slab's atoms are marked (s) and the layer's (l), and z is from the slab's highest atom under the layer alone. Atoms count as bonded within 1.22 times the sum of their covalent radii plus 0.1 Å, and hollows of different stacking aren't told apart. Wavenumbers are with the slab held still, so by the reduced mass the stretch of a bond to one of its atoms is too low, by up to about half where that atom is much the lighter. The layer is held still too, so the stretch of a heavy atom's bond to one of its light atoms can be several times too low. The layer's copies are spectators, and whatever the equation names is added to them. Every structure has that same count, which stay whole on the slab but are arranged anew, and its energy is taken against the layer alone, as its own search arranged it, which needn't be the lowest way. What is added can squeeze the spectators into the rest of a small cell, which can cost more than on a wide face at this coverage. Only a metal atom that is added, bare or in a complex, may bond to spectators, and not if one of its ligands is their like. Any other bond to one counts as another species, and so as another step. Whether such a layer would form, or last at a process's temperature, isn't tested here. Each reactant and product is at its lowest found, in a cell of its own with the whole layer.", "the_layer_alone_in_rev-vdW-DF2": {"copies_by_their_bonds": {"C to 1 Ru (×3); C to 3 Ru (×2); H to 1 Ru": 2}}, "search": "The learned potential PET-MAD began 18 scans and 40 guesses with the bonds half made, tried tops in 64 further arrangements of the spectators, and refined the lowest. DFT tried 3 of its lowest paths, and a lower one may exist. Moves between sites, of the spectators too, are taken to be faster than the step.", "known_errors": ["Against 15 barriers of small molecules on Ru, Rh, Ir and NiAl, derived from measurements (three are those of functionals that match molecular beams, one of them RPBE), the mean absolute error was 0.41 eV (46% of the mean size) in rev-vdW-DF2, 0.50 (55%) in r²SCAN+rVV10, 0.35 (39%) in optB88-vdW and 0.16 (18%) in RPBE. On average rev-vdW-DF2 put the 7 from the gas 0.56 eV (77%) too low, the 5 splittings on the surface 0.29 eV (31%) too low and the 3 recombinations 0.28 eV (22%) too high. In rev-vdW-DF2, 29 differences between them of over 0.2 eV (0.87 on average) were 58% off, and 86% had the right sign. So rev-vdW-DF2 missed our pass mark (0.2 eV and 25%, with differences under 50% off and 85% right in sign). RPBE met it. Trends between faces are barely tested. No measured case had a halogen, a precursor or a large ligand, or was on Mo or a silicide.", "That check is of clean faces. Among spectators only two values were checked, water's binding among O on Ru and CO's barrier to burning among O on Rh (with 0.44 of a layer, against the measured 0.5), and the mean absolute error was 0.18 eV (20% of the mean size) in rev-vdW-DF2, 0.33 (37%) in r²SCAN+rVV10, 0.18 (21%) in optB88-vdW and 0.27 (30%) in RPBE. These are too few for a pass.", "A lower arrangement may exist. A fragment that is no step's reactant has seldom had such a start.", "Of 161 random states and tops on covered faces, a search twice as long from another seed found one lower by over 0.1 eV for 29 (18%), by 1.12 eV at most, and only a higher one for 25. It found one for 1 of the 2 that had none.", "In 14 random cases with no spin in the narrower cells, VASP's r²SCAN+rVV10 gave the saddles' heights over their two ends within 0.008 eV of this program's on average (1.0% of their mean size), and 0.04 eV at worst."], "outcome": "The top is a saddle that was converged on DFT's forces, with a negative curvature along its mode. DFT relaxations from its two sides gave the structures before and after it. Those could stop at 0.05 eV/Å, so either may be a shelf and no true minimum.", "top_above_the_reactants_eV": {"covered": {"rev-vdW-DF2": 0.15, "r²SCAN+rVV10": 0.13, "optB88-vdW": 0.2, "RPBE": 0.26, "range": "0.13 eV, 70% of their mean size (0.07 eV without RPBE)"}, "clean": {"rev-vdW-DF2": 0.31, "r²SCAN+rVV10": 0.32, "optB88-vdW": 0.33, "RPBE": 0.39}}, "top_above_the_free_molecule_eV": {"covered": {"rev-vdW-DF2": -0.64, "r²SCAN+rVV10": -0.77, "optB88-vdW": -0.7, "RPBE": 0.16, "range": "0.93 eV, 164% of their mean size (0.13 eV without RPBE)", "signs": "differ, but only by RPBE's"}, "clean": {"rev-vdW-DF2": -0.53, "r²SCAN+rVV10": -0.7, "optB88-vdW": -0.54, "RPBE": 0.2}}, "top_above_the_products_eV": {"covered": {"rev-vdW-DF2": 1.31, "r²SCAN+rVV10": 1.52, "optB88-vdW": 1.28, "RPBE": 1.16, "range": "0.36 eV, 27% of their mean size (0.24 eV without RPBE)"}, "clean": {"rev-vdW-DF2": 1.39, "r²SCAN+rVV10": 1.55, "optB88-vdW": 1.39, "RPBE": 1.24}}, "reaction_energy_eV": {"covered": {"rev-vdW-DF2": -1.16, "r²SCAN+rVV10": -1.38, "optB88-vdW": -1.08, "RPBE": -0.89, "range": "0.49 eV, 43% of their mean size (0.30 eV without RPBE)", "signs": "agree"}, "clean": {"rev-vdW-DF2": -1.07, "r²SCAN+rVV10": -1.23, "optB88-vdW": -1.06, "RPBE": -0.86}}, "rise_of_the_top_from_the_clean_face_eV": {"rev-vdW-DF2": -0.11, "r²SCAN+rVV10": -0.07, "optB88-vdW": -0.17, "RPBE": -0.04, "range": "0.13 eV, of values near zero (0.10 eV without RPBE)", "signs": "agree"}, "rates": {"about": "By transition-state theory, at kT/h over the highest in free energy of the top and the two sides, with no tunnelling, diffusion or count of equivalent paths. Where two fragments meet, a constant is per site, and is to be multiplied by both coverages. The adsorbate's atoms vibrate harmonically on a rigid slab, with imaginary modes and those under 50 cm⁻¹ raised to that, which understates the entropy of what is loosely bound. They leave out the layer's own vibrations and the entropy of its arrangements.", "°C": [200, 300, 400], "forward": {"rev-vdW-DF2_zero_point_change_to_the_top_eV": -0.18, "rev-vdW-DF2_prefactor_over_the_top_at_300_°C_per_s": "8.9e+12", "log10_rate_constant_per_s": {"rev-vdW-DF2": [13.0, 13.1, 13.1], "r²SCAN+rVV10": [13.0, 13.1, 13.1], "optB88-vdW": [12.6, 12.7, 12.8], "RPBE": [11.9, 12.2, 12.4], "range": [1.1, 0.9, 0.7], "range_without_RPBE": [0.4, 0.4, 0.3]}}, "backward": {"rev-vdW-DF2_zero_point_change_to_the_top_eV": -0.08, "rev-vdW-DF2_prefactor_over_the_top_at_300_°C_per_s": "4.1e+13", "log10_rate_constant_per_s": {"rev-vdW-DF2": [0.2, 2.7, 4.4], "r²SCAN+rVV10": [-2.1, 0.7, 2.7], "optB88-vdW": [0.8, 3.1, 4.7], "RPBE": [2.0, 4.1, 5.6], "range": [4.1, 3.4, 2.9], "range_without_RPBE": [2.9, 2.4, 2.0]}}, "from_the_gas": {"about": "Of an ideal gas that is trapped at every collision, and then either leaves or takes this step, on 15 sites a nm². It assumes a free way to where the path begins, which may be a ready hole in the layer, so the real chance may be orders of magnitude lower.", "collisions_per_site_and_s_at_10_Pa": [12000.0, 11000.0, 10000.0], "log10_chance_per_collision_if_the_way_in_is_free": {"rev-vdW-DF2": [0.0, 0.0, 0.0], "r²SCAN+rVV10": [0.0, 0.0, 0.0], "optB88-vdW": [0.0, 0.0, 0.0], "RPBE": [-4.1, -3.9, -3.7], "range": [4.1, 3.9, 3.7], "range_without_RPBE": [0.0, 0.0, 0.0]}}}, "in_rev-vdW-DF2": {"apart": {"HCOOH*": "O to 1 Ru", "H*": "H to 3 Ru", "HCOO*": "O to 1 Ru (×2)"}, "along_the_path": {"before": {"eV_against_the_top_on_the_structures_mesh": -0.15, "parting_O4–H5_Å": 1.04, "bonded": "O to 1 Ru"}, "top": {"eV_against_the_top_on_the_structures_mesh": 0.0, "parting_O4–H5_Å": 1.34, "bonded": "O to 1 Ru"}, "after": {"eV_against_the_top_on_the_structures_mesh": -0.45, "parting_O4–H5_Å": 2.53, "bonded": "O to 1 Ru; H to 3 Ru"}}, "at_the_top": {"bonds_to_the_slab_Å": {"O1–Ru(s)": [2.16]}, "own_bonds_Å": {"O1–C2": 1.26, "C2–H3": 1.11, "C2–O4": 1.27}, "bader_charge_e": -0.42, "bader_charges_e": {"O1": -1.14, "C2": 1.57, "H3": 0.06, "O4": -1.09, "H5": 0.17}, "work_function_eV": {"the_layer_alone": 3.85, "with_it": 3.79}, "wavenumbers_cm-1": "1048i 73 83 113 225 279 298 637 661 883 961 1293 1326 1549 2900", "to_the_nearest_spectators_Å": ["O4–H(l) 2.49", "O1–H(l) 3.05"], "structure_Å": "O1 0.00 0.00 2.07; C2 -0.81 0.46 2.92; H3 -0.56 0.27 3.98; O4 -1.87 1.12 2.70; H5 -2.04 1.21 1.38; Ru(s) -0.24 0.19 -0.07; H(l) -1.85 3.60 2.88; H(l) 2.92 0.64 2.67"}}, "notes": ["Some of the clean face's values are from a cell of another width."], "doubts": ["The barrier to getting through the layer from the gas has no estimate here, and may be what limits this step."], "run_times": ["a search for a fragment's layers with the learned potential PET-MAD (244 atoms): 5,777 s on 16 vCPUs (AMD EPYC).", "anneals by molecular dynamics, and relaxations with a learned potential, and not DFT (136 atoms): 109 s on one shared H100.", "relaxations with a learned potential, and not DFT (136 atoms): 1 s on one shared H100.", "rev-vdW-DF2 relaxation of a slab in our DFT code, 4 runs (136 atoms): 282 to 364 s each on 16 vCPUs (AMD EPYC).", "rev-vdW-DF2 single point on a slab in our DFT code, with a search for lower electronic states, 4 runs (136 to 141 atoms): 92 to 1,143 s each on 16 vCPUs (AMD EPYC, Intel Xeon).", "a search for a fragment's poses with the learned potential PET-MAD (105 atoms): 618 s on 16 vCPUs (AMD EPYC).", "a search for a step's saddles with the learned potential PET-MAD, 2 runs (105 to 141 atoms): 1,707 to 1,882 s each on 16 vCPUs (AMD EPYC, Intel Xeon).", "a search for a fragment's poses among spectators with the learned potential PET-MAD (141 atoms): 555 s on 16 vCPUs (AMD EPYC).", "rev-vdW-DF2 search for a saddle and its ends in our DFT code, with the learned potential PET-MAD choosing the steps (141 atoms): 1,857 s on 16 vCPUs (AMD EPYC).", "r²SCAN+rVV10 single point on a slab in our DFT code, with a search for lower electronic states, 2 runs (136 to 141 atoms): 489 to 494 s each on 16 vCPUs (AMD EPYC).", "optB88-vdW single point on a slab in our DFT code, with a search for lower electronic states, 2 runs (136 to 141 atoms): 97 to 145 s each on 16 vCPUs (AMD EPYC).", "RPBE single point on a slab in our DFT code, with a search for lower electronic states, 2 runs (136 to 141 atoms): 88 to 117 s each on 16 vCPUs (AMD EPYC).", "rev-vdW-DF2 force constants of an adsorbate by finite differences in our DFT code (141 atoms): 2,291 s on 16 vCPUs (Intel Xeon)."]}